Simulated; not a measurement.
{"formula": "Ca2NiO4", "space_group": "I4/mmm", "property": "magnetic ground state among collinear orders", "method": {"name": "r²SCAN+U (U = 2.4 eV on Ni)", "program": "dft", "known_error": "On oxides and halides with a U in our tests, it told rightly whether a magnet has a net moment or is an antiferromagnet in 158 of 184, missed measured ordered moments by 0.3 μB on average, and gave an order to 10 of 11 that really have none. Its competing phases and elements may have used one too. Put on one zero, their energies agreed within 0.13 meV per atom in nine of ten, but about one magnetic run in fifty ended in another state."}, "notes": ["The moments are spins alone, and a site's is that within a sphere whose radius is about 0.4 of its atom's shortest bond.", "A label such as O1 counts that element's sites, in the structure's order.", "The polarisation is averaged over about 0.1 eV."], "caution": "Some of these results are doubtful; see the notes after them.", "values": {"magnetic_order": "ferrimagnetic", "kind_of_order_is_decided_in_this_method": true, "net_moment_μB_per_formula_unit": 0.0, "site_moments_μB": {"Ni": 0.7, "O1": -0.17, "O2": -0.17}, "spin_polarisation_at_fermi_level_percent": 100, "whole_band_gap_of_the_insulating_spin_eV": 1.39, "list_of_orders": [{"order": "parallel spins on Ni", "energy_meV_per_magnetic_atom": 0}, {"order": "spins opposed in none of the Ni–Ni pairs at 3.72 Å and half at 6.37 Å", "energy_meV_per_magnetic_atom": 10.4}, {"order": "spins opposed in none of the Ni–Ni pairs at 3.72 Å and all at 6.37 Å", "energy_meV_per_magnetic_atom": 21}, {"order": "spins opposed in half of the Ni–Ni pairs at 3.72 Å and half at 6.37 Å (0.4 μB on Ni)", "energy_meV_per_magnetic_atom": 69}]}, "structure": {"cell": {"a": 3.719, "c": 11.593}, "sites": [["Ca", "4e", 0, 0, 0.3592], ["Ni", "2a", 0, 0, 0], ["O", "4c", 0, 0.5, 0], ["O", "4e", 0, 0, 0.1629]], "relaxed_in": "r²SCAN+U (U = 2.4 eV on Ni)", "starting_structure": "a calculated one from the Open Quantum Materials Database"}, "ground_state": {"method": "r²SCAN+U", "program": "dft", "energy_above_hull_meV_per_atom": 70}, "notes_on_the_results": {"notes": ["By their coarse meshes of k-points, the list's energies can be several meV off.", "Another structure of this formula, one built by analogy with a form of Ca₂MnO₄, in space group I4_1/acd, lies 17 meV per atom below the crystal.", "The pairs that O bridges at over 140° are Ni–O–Ni at 3.72 Å (180°). The sites' moments are cancelled by an opposed spin that is spread over the other atoms and between them.", "This is the lowest state found from eight collinear starts. The list's distances and energies, per Ni, are from rougher runs with fewer k-points, on the structure relaxed from parallel spins. With the two compared states relaxed and with the full k-points, the best other state of short period whose large spins aren't parallel lies 19.3 meV per Ni higher. An order that turns over less often, as with two layers up and two down, lies closer to parallel spins, at +9.3 meV per Ni with the full k-points, but isn't counted as the best other state. The list leaves out the state without moments, which lies at +107.", "The electrons with a U may settle in several states, and this is the lowest that a search found in this cell.", "It is a half-metal, with its gap in the spin of the negative moments.", "The crystal comes out as a metal with its U, which suits insulators: a U favours moments, and an order of charges or orbitals that would open a gap can be missed."]}}